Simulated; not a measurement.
{"formula": "La8CoRuRh2", "space_group": "P2/m", "property": "magnetic ground state among collinear orders", "method": {"name": "r²SCAN", "program": "dft", "known_error": "On metals of V to Ni other than oxides and halides in our tests, it told rightly whether a magnet has a net moment or is an antiferromagnet in 82 of 96, made strong magnets' net moments 14% too large on average, and gave moments to 13 of 22 that have no magnetic order. Its competing phases and elements may have used any of our builds. Put on one zero, their energies agreed within 0.13 meV per atom in nine of ten, but about one magnetic run in fifty ended in another state."}, "notes": ["r²SCAN puts the magnetic metals Cr, Fe and Co too low in energy beside many of their compounds, so one that has been made can seem unstable, most of all where that element is among its competing phases."], "values": {"magnetic_order": "none", "kind_of_order_is_decided_in_this_method": true, "net_moment_μB_per_formula_unit": 0.0}, "structure": {"cell": {"a": 6.724, "b": 8.476, "c": 6.755, "beta": 89.74}, "sites": [["La", "2m", 0.2807, 0, 0.3194], ["La", "2n", 0.2807, 0.5, 0.3218], ["La", "4o", 0.2079, 0.2446, 0.8272], ["Co", "1a", 0, 0, 0], ["Ru", "1b", 0, 0.5, 0], ["Rh", "2l", 0.5, 0.2483, 0.5]], "relaxed_in": "r²SCAN", "starting_structure": "a calculated one from the Alexandria database"}, "ground_state": {"method": "r²SCAN", "program": "dft", "energy_above_hull_meV_per_atom": 51}, "notes_on_the_results": {"notes": ["No lower state came from starting with parallel or opposed spins."]}}